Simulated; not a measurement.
{"formula": "Mg3Ni2Ga", "space_group": "Fd-3m", "property": "plasma frequency and Fermi velocity", "method": {"name": "r²SCAN", "program": "The DFT code and BoltzTraP2 26.3.1", "known_error": "In our tests on 28 metals, its plasma frequencies missed the measured ones by 13% in the median and were mostly too high, most of all in the magnets Fe and FeSn, at 1.7 and 2.6 times the measured."}, "notes": ["BoltzTraP2 interpolated the bands from 2600 irreducible k-points. The sums over the Fermi surface are at 300 K, without spin–orbit coupling. The plasma frequency is Drude's, unscreened. All electrons are taken to have one mean free path λ, which isn't calculated. Correlations that make electrons heavier are left out."], "structure": {"origin_choice": 2, "cell": {"a": 11.414}, "sites": [["Mg", "48f", 0.4293, 0.125, 0.125], ["Ni", "32e", 0.2057, 0.2057, 0.2057], ["Ga", "16c", 0, 0, 0]], "relaxed_in": "r²SCAN", "starting_structure": "a measured one from the Crystallography Open Database"}, "values": {"plasma_frequency_eV": 4.21, "rms_fermi_velocity_1e5_m_per_s": 5.25, "resistivity_times_mean_free_path_1e-16_ohm_m2": 15.3}, "ground_state": {"method": "r²SCAN", "program": "dft", "energy_above_hull_meV_per_atom": 0, "magnetic_order": "none"}, "notes_on_the_results": {"notes": ["On their own k-mesh, these sums have 0.38 states per eV and atom at the Fermi level."]}, "run_times": {"this_property": ["r²SCAN single point with band energies, 17 runs (24 atoms, 5×5×5 k-mesh): from 8 s (bands at 16 k-points) to 88 s (bands at 650 k-points) on 16 vCPUs (AMD EPYC), summing to 13 min.", "BoltzTraP2, band interpolation and Boltzmann transport, 7 runs (24 atoms): from 4 s (9 bands, 16 irreducible k-points) to 2.2 min (10 bands, 2,600 irreducible k-points) on 4 vCPUs, summing to 3.2 min.", "Together these used 3.7 vCPU-hours."]}}